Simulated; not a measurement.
{"formula": "Bi2FeTiO6", "space_group": "P1", "property": "infrared spectrum", "method": {"name": "r²SCAN+U (U = 2.5 eV on Fe and 1.4 eV on Ti), from the harmonic vibrations at Γ and the Born charges, with those charges from Berry phases, and with the electronic permittivity in HSE06", "program": "dft", "known_error": "In our tests of r²SCAN on 200 measured infrared and Raman lines of 41 crystals, half of the frequencies were within 1.6% and nine in ten within 7%, soft ones worst, but no intensity was compared with a measurement; none of those tests was on a magnet."}, "notes": ["In our tests HSE06's electronic permittivity was 5% below the measured one in MnO, and 7 to 25% below PBEsol+U's in four oxides.", "By symmetry, the optical modes are 27A, seen in both Raman and infrared spectra.", "Only a few kinds of bond are examined in naming a mode's motion, so it may also stretch others.", "The lines are at their harmonic, transverse frequencies. Stability away from Γ wasn't calculated. Intensities are areas, averaged over directions and for a mole of the formula as it's written. A relative one has the largest as 100. Only the main shares of the kinetic energy are given.", "r²SCAN can greatly overstate the polar distortion of a salt of Pb or Bi, and the frequencies and the static permittivity may then be well off.", "The values leave out spin–orbit coupling.", "The remaining notes are on the crystal's structure and ground state.", "In our tests on oxides, the gap in r²SCAN with a U missed measured ones by 0.5 eV on average, and was about as often too wide as too narrow.", "With spin–orbit coupling a gap in r²SCAN+U is usually too narrow, so it needn't be nearer the real one than the gap without.", "r²SCAN+U can choose the wrong magnetic order, or give one to a crystal that really has none.", "With a U, an order of the d orbitals can distort a crystal far more than it really does."], "caution": "Some of these results are doubtful; see the notes after them.", "structure": {"cell": {"a": 5.575, "b": 5.648, "c": 5.658, "alpha": 92.71, "beta": 118.37, "gamma": 118.22}, "sites": [["Bi", "1a", 0, 0, 0], ["Bi", "1a", 0.0176, 0.5134, 0.508], ["Fe", "1a", 0.4565, 0.2314, 0.674], ["Ti", "1a", 0.4457, 0.7281, 0.164], ["O", "1a", 0.3072, 0.3964, 0.8501], ["O", "1a", 0.3477, 0.4745, 0.3561], ["O", "1a", 0.47, 0.0343, 0.3543], ["O", "1a", 0.4699, 0.9193, 0.8536], ["O", "1a", 0.901, 0.8903, 0.3372], ["O", "1a", 0.9512, 0.5729, 0.8694]], "relaxed_in": "r²SCAN+U (U = 2.5 eV on Fe and 1.4 eV on Ti)", "starting_structure": "a calculated one from the Materials Project"}, "values": {"infrared_active_lines": 27, "strongest_line_cm-1": 376, "its_intensity_km_per_mol": 1214, "total_intensity_km_per_mol": 12329, "highest_polar_longitudinal_frequency_cm-1": 692, "lines": [{"frequency_cm-1": 76, "symmetry": "A", "relative_intensity": 16, "raman_active": true, "kinetic_energy": "Bi 86%"}, {"frequency_cm-1": 84, "symmetry": "A", "relative_intensity": 10, "raman_active": true, "kinetic_energy": "Bi 89%"}, {"frequency_cm-1": 99, "symmetry": "A", "relative_intensity": 2, "raman_active": true, "kinetic_energy": "Bi 84%"}, {"frequency_cm-1": 125, "symmetry": "A", "relative_intensity": 68, "raman_active": true, "kinetic_energy": "O 41%, Bi 37%"}, {"frequency_cm-1": 147, "symmetry": "A", "relative_intensity": 77, "raman_active": true, "kinetic_energy": "O 42%, Bi 36%"}, {"frequency_cm-1": 158, "symmetry": "A", "relative_intensity": 24, "raman_active": true, "kinetic_energy": "Fe 39%, O 27%, Bi 25%"}, {"frequency_cm-1": 197, "symmetry": "A", "relative_intensity": 72, "raman_active": true, "kinetic_energy": "O 52%, Fe 39%"}, {"frequency_cm-1": 218, "symmetry": "A", "relative_intensity": 54, "raman_active": true, "kinetic_energy": "Fe 71%, O 26%"}, {"frequency_cm-1": 228, "symmetry": "A", "relative_intensity": 83, "raman_active": true, "kinetic_energy": "Fe 53%, O 42%"}, {"frequency_cm-1": 239, "symmetry": "A", "relative_intensity": 7, "raman_active": true, "kinetic_energy": "O 78%, Ti 16%"}, {"frequency_cm-1": 250, "symmetry": "A", "relative_intensity": 19, "raman_active": true, "kinetic_energy": "O 82%"}, {"frequency_cm-1": 268, "symmetry": "A", "relative_intensity": 34, "raman_active": true, "kinetic_energy": "O 74%"}, {"frequency_cm-1": 282, "symmetry": "A", "relative_intensity": 27, "raman_active": true, "kinetic_energy": "O 78%, Ti 17%"}, {"frequency_cm-1": 288, "symmetry": "A", "relative_intensity": 23, "raman_active": true, "kinetic_energy": "O 76%, Ti 18%"}, {"frequency_cm-1": 313, "symmetry": "A", "relative_intensity": 55, "raman_active": true, "kinetic_energy": "O 91%"}, {"frequency_cm-1": 330, "symmetry": "A", "relative_intensity": 55, "raman_active": true, "kinetic_energy": "O 71%, Ti 27%"}, {"frequency_cm-1": 350, "symmetry": "A", "relative_intensity": 25, "raman_active": true, "kinetic_energy": "O 83%, Ti 15%"}, {"frequency_cm-1": 376, "symmetry": "A", "relative_intensity": 100, "raman_active": true, "kinetic_energy": "O 50%, Ti 47%"}, {"frequency_cm-1": 387, "symmetry": "A", "relative_intensity": 18, "raman_active": true, "kinetic_energy": "O 94%"}, {"frequency_cm-1": 394, "symmetry": "A", "relative_intensity": 11, "raman_active": true, "kinetic_energy": "O 97%"}, {"frequency_cm-1": 447, "symmetry": "A", "relative_intensity": 22, "raman_active": true, "kinetic_energy": "O 92%"}, {"frequency_cm-1": 455, "symmetry": "A", "relative_intensity": 13, "raman_active": true, "kinetic_energy": "O 89%", "motion": "stretches Fe–O"}, {"frequency_cm-1": 473, "symmetry": "A", "relative_intensity": 11, "raman_active": true, "kinetic_energy": "O 88%"}, {"frequency_cm-1": 508, "symmetry": "A", "relative_intensity": 69, "raman_active": true, "kinetic_energy": "O 88%", "motion": "stretches Ti–O and Fe–O"}, {"frequency_cm-1": 517, "symmetry": "A", "relative_intensity": 97, "raman_active": true, "kinetic_energy": "O 81%, Ti 19%", "motion": "stretches Ti–O"}, {"frequency_cm-1": 545, "symmetry": "A", "relative_intensity": 22, "raman_active": true, "kinetic_energy": "O 95%"}, {"frequency_cm-1": 682, "symmetry": "A", "relative_intensity": 4, "raman_active": true, "kinetic_energy": "O 98%", "motion": "stretches Ti–O and Fe–O"}]}, "ground_state": {"method": "r²SCAN+U", "program": "dft", "energy_above_hull_meV_per_atom": 39, "magnetic_order": "antiferromagnetic"}, "notes_on_the_results": {"notes": ["The second strongest line, at 517 cm⁻¹, is 97% as strong as the strongest, so a small error could make them change places.", "The Born charges, as means over directions and each element's atoms, are 4.64 for Bi, 2.63 for Fe, 5.13 for Ti and −2.84 for O. A line's dipole needn't follow from the mean Born charges, since their principal values run from −4.31 to −1.57 for O.", "The remaining notes are on the crystal's structure and ground state.", "The crystal's relaxation began in space group R3 with 10 atoms in the primitive cell, and didn't keep that symmetry."]}, "run_times": {"this_property": ["r²SCAN+U finite-difference Γ-point phonons with their ground state (20 atoms, 60 k-points, spin-polarised): 68 min on 16 vCPUs (Intel Xeon).", "r²SCAN+U single point with Berry-phase polarisation, 61 runs (20 atoms, 100 k-points, spin-polarised): 29 s to 2.6 min each on 16 vCPUs, summing to 70 min.", "HSE06 single point (20 atoms, 3×3×3 k-mesh, spin-polarised): 11 min on 16 vCPUs (Intel Xeon).", "HSE06 DFPT permittivity and Born charges with their ground state (20 atoms, 3×3×3 k-mesh, further k-points of its own for the field's response, spin-polarised): 8.6 min on 32 vCPUs (Intel Xeon).", "Together these used 44 vCPU-hours."]}}